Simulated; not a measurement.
{"series": "Loss of allyl from M(allyl)Cl2 as a radical, in the gas", "what_changes": "the central atom, M", "about": "These values are gathered from the members' own records, and the series may have further members that aren't given here. A pair of members is compared in the methods that have both. The methods disagree on it if two put it in opposite orders, each by more than any stated margin, and it's otherwise too close to tell if one is within that margin. Signs are counted likewise. A percentage is null where the mean size is within the margin. Agreement between methods doesn't show that they're right.", "quantities": [{"quantity": "the reaction's enthalpy at 298 K, in kJ/mol", "methods_and_checks": ["Single points, in Gaussian bases, on PBE0-D3(BJ) structures, with shared vibrational and spin–orbit terms. CCSD(T) is in a triple-zeta basis, with MP2's correction to quadruple zeta. A member may never have been made. The check that follows covers only the members that are marked as within it. On 36 measured main-group bond enthalpies (nearly all to H, halogens or alkyls, and none of them to Ga or In), ωB97M-V is off by a mean of 10 kJ/mol (3.1%), and passes the marks that were set beforehand."], "members": [{"member": "B(allyl)Cl2", "note": "The DFT code warned of allyl in CCSD(T) (reference not lowest), so that method's value is less sure.", "ωB97M-V": 378.8, "PBE0-D3(BJ)": 355.1, "r²SCAN-D4": 328.9, "ωB97M(2)": 378.7, "CCSD(T)": 368.9}, {"member": "Al(allyl)Cl2", "note": "The DFT code warned of allyl in CCSD(T) (reference not lowest), so that method's value is less sure.", "ωB97M-V": 287.1, "PBE0-D3(BJ)": 264.8, "r²SCAN-D4": 251.0, "ωB97M(2)": 282.7, "CCSD(T)": 277.8}, {"member": "Ga(allyl)Cl2", "note": "The DFT code warned of allyl in CCSD(T) (reference not lowest), so that method's value is less sure.", "ωB97M-V": 241.8, "PBE0-D3(BJ)": 231.3, "r²SCAN-D4": 214.6, "ωB97M(2)": 250.9, "CCSD(T)": 251.7}, {"member": "In(allyl)Cl2", "note": "The DFT code warned of allyl in CCSD(T) (reference not lowest), so that method's value is less sure.", "ωB97M-V": 194.5, "PBE0-D3(BJ)": 181.5, "r²SCAN-D4": 164.1, "ωB97M(2)": 199.9, "CCSD(T)": 197.0}], "agreement": {"margin": 4.0, "all methods": {"on_each_member's_sign": {"agree": 4, "disagree": 0}, "on_each_pair's_order": {"agree": 6, "disagree": 0}}, "PBE0-D3(BJ) against ωB97M-V": {"on_each_member's_sign": {"agree": 4, "disagree": 0}, "on_each_pair's_order": {"agree": 6, "disagree": 0}, "mean_difference": -17.4, "mean_absolute_difference_as_percent_of_the_mean_size": 6.3, "mean_absolute_difference_in_changes_between_members_as_percent_of_their_mean_size": 8.2}, "r²SCAN-D4 against ωB97M-V": {"on_each_member's_sign": {"agree": 4, "disagree": 0}, "on_each_pair's_order": {"agree": 6, "disagree": 0}, "mean_difference": -35.9, "mean_absolute_difference_as_percent_of_the_mean_size": 13.0, "mean_absolute_difference_in_changes_between_members_as_percent_of_their_mean_size": 12.3}, "ωB97M(2) against ωB97M-V": {"on_each_member's_sign": {"agree": 4, "disagree": 0}, "on_each_pair's_order": {"agree": 6, "disagree": 0}, "mean_difference": 2.5, "mean_absolute_difference_as_percent_of_the_mean_size": 1.7, "mean_absolute_difference_in_changes_between_members_as_percent_of_their_mean_size": 7.7}, "CCSD(T) against ωB97M-V": {"on_each_member's_sign": {"agree": 4, "disagree": 0}, "on_each_pair's_order": {"agree": 6, "disagree": 0}, "mean_difference": -1.7, "mean_absolute_difference_as_percent_of_the_mean_size": 2.9, "mean_absolute_difference_in_changes_between_members_as_percent_of_their_mean_size": 11.9}}}]}